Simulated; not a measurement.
{"formula": "Ag2CuF4", "space_group": "Cmmm", "property": "magnetic ground state among collinear orders", "method": {"name": "r²SCAN+U (U = 3 eV on Cu)", "program": "dft", "known_error": "It can choose the wrong order, or give one to a crystal that really has none, and on three antiferromagnets of divalent Cu in our tests, r²SCAN with a U made the strongest coupling 1.3 to 1.9 times the measured one. Its competing phases and elements may have used one too. Put on one zero, their energies agreed within 0.13 meV per atom in nine of ten, but about one magnetic run in fifty ended in another state."}, "notes": ["The moments are spins alone, and a site's is that within a sphere whose radius is about 0.4 of its atom's shortest bond.", "A label such as F1 counts that element's sites, in the structure's order.", "In our tests on five chlorides and bromides, the gap in r²SCAN with a U was up to 1.5 eV too narrow. We have tested no fluoride, whose gap may be several eV too narrow.", "Where Cu is beyond divalent, the gap and the moments can be false: r²SCAN with a U gave both to LaCuO₃, whose films are paramagnetic metals (Wang et al., arXiv:2504.07369, 2025)."], "caution": "Some of these results are doubtful; see the notes after them.", "structure": {"cell": {"a": 7.724, "b": 9.223, "c": 3.148}, "sites": [["Ag", "4e", 0.25, 0.25, 0], ["Cu", "2c", 0.5, 0, 0.5], ["F", "4g", 0.3192, 0, 0], ["F", "4j", 0, 0.2954, 0.5]], "relaxed_in": "r²SCAN+U (U = 3 eV on Cu)", "starting_structure": "a calculated one from the Alexandria database"}, "values": {"magnetic_order": "ferromagnetic", "kind_of_order_is_decided_in_this_method": false, "net_moment_μB_per_formula_unit": 1.0, "magnetisation_T": 0.1, "site_moments_μB": {"Cu": 0.8, "F1": 0.03, "F2": 0.05}, "list_of_orders": [{"order": "spins opposed in none of the Cu–Cu pairs at 3.15 Å and all at 6.01 Å", "energy_meV_per_magnetic_atom": -0.2}, {"order": "spins opposed in none of the Cu–Cu pairs at 3.15 Å and half at 6.01 Å", "energy_meV_per_magnetic_atom": -0.1}, {"order": "parallel spins", "energy_meV_per_magnetic_atom": 0}, {"order": "spins opposed in half of the Cu–Cu pairs at 3.15 Å and all at 6.01 Å", "energy_meV_per_magnetic_atom": 0.2}, {"order": "spins opposed in all of the Cu–Cu pairs at 3.15 Å and none at 6.01 Å", "energy_meV_per_magnetic_atom": 0.6}]}, "ground_state": {"method": "r²SCAN+U", "program": "dft", "energy_above_hull_meV_per_atom": 54}, "notes_on_the_results": {"notes": ["By their coarse meshes of k-points, the list's energies can be several meV off.", "The lowest orders that were compared lie within 1 meV per magnetic atom of each other, so in this method the crystal would order only below about 10 K, if at all, unless other pairs of spins couple more strongly.", "The crystal lies 54 meV per atom above another structure of this formula, one from our own calculations in space group P2_1/c.", "The magnetic order is undecided, since the lowest states are too close to rank with confidence. One of them has opposed spins and no net moment, and the values are for another.", "No state is clearly lower than this one, of those found from nine collinear starts. The list's distances and energies, per Cu, are from rougher runs with fewer k-points, on the structure relaxed from parallel spins. With the full k-points, and relaxed only where that promised a gain, the best other state lies 0.2 meV per Cu lower. That is so slight that parallel spins are shown by convention. The list leaves out further states, from +0.2 up.", "The electrons with a U may settle in several states, and this is the lowest that a search found in this cell."]}}